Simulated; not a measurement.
{"formula": "Bi6Cu3S10I", "space_group": "Pnma", "property": "the gap in a hybrid made for molecules, with unscreened exchange at long range", "method": {"name": "a long-range corrected hybrid, starting from the crystal as relaxed in r²SCAN", "program": "dft", "settings": {"hybrid": "LC-wPBE"}, "run_in": "LC-ωPBE", "as_run": ["The DFT code calculated the crystal as relaxed in r²SCAN, with no atom moved, in LC-ωPBE, which has no exact exchange at short range and 100% at long range, on PBE."], "in_general": "CAM-B3LYP (Yanai et al., 2004) and LC-ωPBE (Vydrov and Scuseria, 2006) lack a crystal's screening. Spin–orbit coupling and zero-point motion are left out. Allowing for those, in our tests CAM-B3LYP's gaps were 1 to 3 eV too wide in semiconductors and main-group oxides, and LC-ωPBE's 4 to 5, reaching 5 and 7 with partly filled d shells. CAM-B3LYP was within about 1 eV in alkali halides and alkaline-earth fluorides. The DFT code gives the levels and the moments. Our own scripts find the band edges, taking levels between the k-mesh's points from a like hybrid of shorter range.", "caveats": ["Spin–orbit coupling, which is left out, may narrow this gap. In our tests on 266 insulators with bismuth, pooled over methods from PBE and r²SCAN to hybrids and G₀W₀, it took 0.45 eV off the gap in the median, and up to 1.7."]}, "notes": ["The DFT code calculated the crystal as relaxed in r²SCAN, with no atom moved, in LC-ωPBE, which has no exact exchange at short range and 100% at long range, on PBE."], "structure": {"cell": {"a": 17.615, "b": 4.001, "c": 27.487}, "sites": [["Bi", "4c", 0.0132, 0.25, 0.1483], ["Bi", "4c", 0.1341, 0.25, 0.7413], ["Bi", "4c", 0.2427, 0.25, 0.3441], ["Bi", "4c", 0.339, 0.25, 0.0744], ["Bi", "4c", 0.4013, 0.25, 0.507], ["Bi", "4c", 0.4547, 0.25, 0.9374], ["Cu", "4c", 0.0528, 0.25, 0.3124], ["Cu", "4c", 0.3178, 0.25, 0.6146], ["Cu", "4c", 0.3394, 0.25, 0.7505], ["S", "4c", 0.0311, 0.25, 0.9473], ["S", "4c", 0.0817, 0.25, 0.5121], ["S", "4c", 0.1341, 0.25, 0.0783], ["S", "4c", 0.1468, 0.25, 0.8365], ["S", "4c", 0.1955, 0.25, 0.6344], ["S", "4c", 0.2401, 0.25, 0.249], ["S", "4c", 0.3788, 0.25, 0.83], ["S", "4c", 0.4, 0.25, 0.6792], ["S", "4c", 0.4716, 0.25, 0.2516], ["S", "4c", 0.4775, 0.25, 0.1154], ["I", "4c", 0.2514, 0.25, 0.9545]], "relaxed_in": "r²SCAN", "starting_structure": "a measured one from the Crystallography Open Database"}, "values": {"band_gap_by_LC-ωPBE_in_eV": 5.6}, "notes_on_the_results": {"notes": ["Band gap (LC-ωPBE): 5.60 eV, direct, at Γ. Spin–orbit coupling, which is left out, may narrow this gap. In our tests on 266 insulators with bismuth, pooled over methods from PBE and r²SCAN to hybrids and G₀W₀, it took 0.45 eV off the gap in the median, and up to 1.7. r²SCAN's own gap is 0.77 eV, and direct."]}, "run_times": {"this_calculation": ["LC-ωPBE single point (80 atoms, 4 k-points): 13 min on 32 vCPUs (AMD EPYC)."]}}